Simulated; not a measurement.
{"formula": "Hg2Cd2ZnTe5", "space_group": "I-4m2", "property": "point defect", "of": {"defect": "Cd vacancy"}, "method": {"name": "HSE06 supercell at one k-point, with the atoms held where r²SCAN+rVV10 left them after a search in PBEsol, and corrected for its size", "program": "VASP 6.6.1, with our DFT code for the band gap and the permittivities, and pydefect 0.10.1 for the correction"}, "notes": ["Charges from +4 to −2 were calculated, in a supercell of 50 atoms whose images lie 10.1 Å apart. There, at one mean-value k-point, away from Γ, VASP relaxed 29 defect structures with PBEsol, and then, with r²SCAN+rVV10, the best at each charge that the defect held. A relaxation stops, often at its first step in the second functional, once it is predicted to gain under 4 meV more in the first or 8 meV in the second, and that gain is counted. One that runs out of steps may have up to 50 meV left. The size correction (after Kumagai and Oba) uses a static permittivity taken as 12.7 to 14.3 by axis. In our DFT code's perturbation theory with r²SCAN a polar vibration is too near zero in frequency to fix the permittivity, and that vibration is taken as real and very soft. That functional gives this crystal a direct gap of only 0.49 eV, so the permittivity is a rough one, from a coarse k-mesh that avoids the points of high symmetry.", "The remaining notes are on the crystal's structure and ground state.", "The ground state's two gaps alone don't show whether spin–orbit coupling has inverted the bands.", "With spin–orbit coupling a gap in r²SCAN+rVV10 is usually too narrow, unless the bands are inverted, so it needn't be nearer the real one than the gap without."], "caution": "Some of these results are doubtful; see the notes after them.", "values": {"host_band_gap_eV": 0.88, "stable_charges": [2, 0, -2], "further_charges_may_be_stable": true, "transition_levels": [{"charges": "+2/0", "above_valence_band_eV": 0.05, "below_conduction_band_eV": 0.82}, {"charges": "0/-2", "above_valence_band_eV": 0.29, "below_conduction_band_eV": 0.59}]}, "structure": {"cell": {"a": 4.536, "c": 32.356}, "sites": [["Hg", "4e", 0, 0, 0.1985], ["Cd", "4e", 0, 0, 0.4046], ["Zn", "2a", 0, 0, 0], ["Te", "2c", 0, 0.5, 0.25], ["Te", "4f", 0, 0.5, 0.0438], ["Te", "4f", 0, 0.5, 0.6467]], "relaxed_in": "r²SCAN+rVV10", "starting_structure": "a calculated one, made by putting other elements into a structure from the Materials Project or the Crystallography Open Database and relaxing it with the learned potential PET-OMat"}, "ground_state": {"method": "r²SCAN+rVV10", "program": "our DFT code", "energy_above_hull_meV_per_atom": 11, "magnetic_order": "none"}, "notes_on_the_results": {"notes": ["VASP then ran HSE06 on five of the defect's structures and on the perfect cell, with the atoms held. Those are the states that were stable in r²SCAN or might become so, and the hybrid hasn't tested any other charge. The valence-band top is the perfect cell's highest level, moved by r²SCAN's step from its k-point to the true top, and the gap of 0.9 eV is HSE06's by our DFT code. These values leave out spin–orbit coupling, which narrows the ground state's gap by 0.24 eV.", "As the Fermi level rises through the gap, the defect's charge goes from +2 to 0, then −2. (+2/0) lies 0.05 eV above the valence-band top and 0.82 eV below the conduction-band bottom. It takes more than one electron at once, and there the charge +1 lies at most 0.05 eV higher (which is what a free hole adds to the charge of 0), so the size of any negative U isn't known. (0/−2) lies 0.29 eV above the valence-band top and 0.59 eV below the conduction-band bottom. It takes more than one electron at once (negative U), and there the charge −1 lies 0.11 eV higher.", "Counting from the valence-band top, the study from r²SCAN+rVV10's energies, in the same gap, has (0/−2) at 0.16 eV.", "At a charge of −2, its 4 nearest Te (at first 2.81 Å away) move about 0.3 Å inwards. At a charge of 0, its 4 nearest Te (at first 2.81 Å away) move by 0.3 to 0.7 Å inwards, and two Te have formed a bond of 2.84 Å. At a charge of +2, one Te atom nearby moves 3.4 Å, into the empty site, and then has 3 Te at 2.91 to 2.99 Å.", "At a charge of 0 or above, the vacancy's holes can bond the anions around it in many ways. So further starting structures brought those anions together, or moved one towards the empty site. The most promising new structures, if any, were also relaxed in r²SCAN+rVV10, and count where it finds them clearly lower. A still lower one isn't ruled out. That near the valence-band top, and at so high a charge, (+2/0) may not lie in the gap at all, given the error of the correction for the cell's size.", "At a charge of +2 it has in effect become Te on Cd's site beside a vacancy of Te. No barrier to that change was calculated, so a plain vacancy may persist, with other levels. Only the nearest neighbours are listed, so longer bonds may be left out.", "The remaining notes are on the crystal's structure and ground state.", "In r²SCAN+rVV10, a gap as narrow as this crystal's is often half the real one, or less."], "on_the_method": {"known_error": "This sort of defect wasn't checked systematically, but donors' levels deeper than 0.1 eV were 0.3 eV from measured ones on average, and anion vacancies' 0.5 eV."}}, "run_times": {"this_property": ["Our DFT code, r²SCAN single point, 2 runs (10 atoms): 9 s (25 k-points) and 17 s (128 k-points) on 4 vCPUs (AMD EPYC).", "Our DFT code, r²SCAN single point with band energies, 2 runs (10 atoms, 81 k-points): 14 s (bands at 3 k-points) and 31 s (bands at 53 k-points) on 4 vCPUs (AMD EPYC).", "Our DFT code, HSE06 single point with band energies (10 atoms, 49 k-points, bands at 1 k-point): 2.0 min on 16 vCPUs (AMD EPYC).", "Our DFT code, r²SCAN single point with band energies (10 atoms, 81 k-points, bands at 4 k-points): 22 s on 4 vCPUs (Intel Xeon Platinum 8259CL).", "Our DFT code, r²SCAN DFPT permittivity and Born charges with their ground state (10 atoms, 25 k-points): 2.9 min on 16 vCPUs (Intel Xeon).", "Our DFT code, r²SCAN DFPT Γ-point phonons with their ground state (10 atoms, 25 k-points): 82 min on 4 vCPUs (Intel Xeon 6975P-C).", "pydefect, finite-size charge corrections, 30 runs: 2 to 3 s each on 4 vCPUs (AMD EPYC), summing to 65 s.", "Its runs, timed or not, include those on the perfect crystal, and the semilocal search for the defect's structures."]}}